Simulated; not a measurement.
{"formula": "Ni2PdCu", "space_group": "P4/mmm", "property": "orbital make-up of the electronic states", "method": {"name": "r²SCAN, with Löwdin's projections of the states", "program": "our DFT code", "known_error": "In our tests on 61 crystals, our DFT code and VASP agreed within 0.05 eV on a centre and 1 point on a share nine times in ten, but another choice of orbitals often changes a share by 10 to 60% of itself, and typically moves a centre by 0.1 eV, or by 0.3 for an early metal's d and 0.7 for a metal's p."}, "notes": ["Our DFT code projects the states on free atoms' orbitals, made orthogonal by Löwdin's method, and our own script averages over energy, so counts and shares are approximate.", "A shell's centre is the mean energy of the middle 80% of its filled states, over all its element's atoms, and its marks are the means around their 10% and 90% points. Its count includes its share of the bonds, so a formally empty shell has one too.", "Energies are from the Fermi level, and states are counted down to −12 eV. A shell may have gaps between its marks, so its centre is a mean and needn't be a level. Weight in a distant band can pull a mark far out, and the centre too.", "Densities of states are of both spins, and are converged to about 5%, except beside narrow peaks and in dips. Those at the Fermi level are averaged over about 0.1 eV, so beside a steep edge they take in its tail.", "The rest of the states lies in shells that aren't named, such as most elements' outer s, or in no orbital, as between the atoms. Most metals' empty p shells aren't projected on, so their neighbours' counts and shares take in part of that weight.", "The remaining notes are on the crystal's structure and ground state.", "r²SCAN can give a metal moments that are too large, or that the real one lacks, and can choose the wrong order."], "structure": {"cell": {"a": 3.608, "c": 3.668}, "sites": [["Ni", "2e", 0, 0.5, 0.5], ["Pd", "1a", 0, 0, 0], ["Cu", "1c", 0.5, 0.5, 0]], "relaxed_in": "r²SCAN", "starting_structure": "a calculated one from the Alexandria database"}, "values": {"filled_shells": {"Ni 3d": {"electrons_per_atom": 8.8, "centre_eV": -1.74, "lower_mark_eV": -3.9, "upper_mark_eV": -0.5}, "Pd 4d": {"electrons_per_atom": 9.4, "centre_eV": -3.44, "lower_mark_eV": -5.2, "upper_mark_eV": -1.0}, "Cu 3d": {"electrons_per_atom": 9.7, "centre_eV": -2.7, "lower_mark_eV": -4.4, "upper_mark_eV": -1.1}}, "states_at_the_fermi_level_per_eV_per_atom": 0.74, "mean_states_per_eV_per_atom_in_ranges_from_the_fermi_level": {"−1.5 to 0 eV": 1.98, "−0.3 to 0 eV": 1.0, "0 to 0.3 eV": 0.66, "0 to 1.5 eV": 0.49}, "shares_at_the_fermi_level_percent": {"Ni 3d": 68, "Pd 4d": 11, "Cu 3d": 7, "the rest": 14}, "states_at_the_fermi_level_per_eV_per_atom_of_its_element": {"Ni 3d": 1.01, "Pd 4d": 0.32, "Cu 3d": 0.2}}, "ground_state": {"method": "r²SCAN", "program": "our DFT code", "energy_above_hull_meV_per_atom": 96, "magnetic_order": "ferromagnetic"}, "notes_on_the_results": {"notes": ["Within 1.5 eV of the Fermi level the density of states, per eV and atom and averaged over about 0.1 eV, is highest (2.95) at −0.95 eV. Within 1.5 eV of the Fermi level it is lowest (0.21) at +1.40 eV."]}, "run_times": {"this_property": ["Our DFT code, r²SCAN single point with density of states (4 atoms, 10×10×10 k-mesh, 18×18×18 k-mesh for the density of states, spin-polarised): 87 s on 4 vCPUs (Intel Xeon)."]}}